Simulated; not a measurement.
{"property": "binding of a point defect to a dislocation", "host": "Ge", "host_structure": "diamond-cubic", "dislocation": "90° Shockley partial", "burgers_vector": "1/6⟨112⟩, 2.32 Å long", "line": "⟨110⟩", "glide_plane": "{111}", "form": "glide set, with the single-period reconstruction, which in r²SCAN lies 0.05 eV/Å above the lowest form found", "defect": "W in place of Ge", "series": ["Substitutes for Ge, and its vacancy, at the 90° Shockley partial (single period) in Ge, by defect", "W in place of Ge at the dislocations of Ge, by dislocation", "Substitutional W at the 90° Shockley partial (single period) in diamond-cubic elements, by host"], "definition": "The defect's energy in the perfect crystal less that at its best place found at the core, each over the same cell without it, so that a positive value means attraction. The defect is defined by the atoms added and removed, and may take any shape. The main value has the Fermi level at the middle of each method's own gap, and on each side the charge that HSE06 makes stable there, among those found. The cores' own bands keep their filling.", "cell": "A periodic cell of 576 atoms, 16.1 Å long along the line, has two straight dislocations of opposite sign, joined by a ribbon of intrinsic stacking fault. Each lies 20 Å from the nearest other, and the cell was strained to cancel its mean stress, except along the line. One dislocation takes the defect.", "method": "Plane-wave PAW DFT in our DFT code, at 0 K, with no vibrations or spin–orbit coupling. Every run has a cutoff of 330 eV (the middle of its fade, and below the program's default for many elements), with our DFT code's larger frozen core for Ge, and Gaussian smearing of 0.01 eV. r²SCAN relaxed the structures, at its own lattice. The values in HSE06 and a dielectric-dependent r²SCAN hybrid (5.6% exact exchange, which is 1/ε∞ in r²SCAN) are single points on those. Each supercell's energy follows our DFT code's search for lower electronic states, magnetic ones included. The reference is a perfect supercell of 576 atoms with the same length along the line. Forces are under 0.02 eV/Å, at the k-point (¼, ¼, ¼). Charged cells have Kumagai and Oba's correction, with r²SCAN's static permittivity (a mean of 17.7), and the two cells are aligned by the potential at the atoms farthest from the cores. A charge counts only where our own test finds its carriers bound to the defect, and not spread through the cell or along a core. A carrier that only a hybrid's own relaxation would trap is missed.", "search": "At the core the learned potential PET-MAD made 66 relaxations, from unlike sites and from random leaps. At each charge of the main search another learned potential relaxed 46 starts. DFT relaxed 13 structures: the lowest of those and some sites picked for their strain or bonding, and at other charges its own lowest and some with a bond opened. The perfect crystal was searched likewise, with 9 in DFT.", "known_errors": "This kind of calculation missed its small check against measurements. In Si, r²SCAN binds neutral O 44% and neutral B 90% more strongly than measured, and neutral Au 53% more weakly, though measurements average over sites. A weaker check of sites, mostly against images of nitride alloys, passed with 9 of 10: in eight cases in GaN, AlN and diamond (four from one experiment) r²SCAN puts the solute on the observed side of the core, as its size alone would, and in GaN it picks the dislocation that gathers more Al, but not the one that gathers more Mg. Binding energies in other hosts, and the charge levels, are unchecked. In 15 repeats, a cell with 1.8 times the atoms changed r²SCAN's binding by 0.025 eV (3%) on average, and by up to 0.08 eV (20%) for a charged dopant in GaAs. In 5, a longer line changed it by 0.016 eV (1%) on average. In 29 random cases, two searches from different seeds, one twice as wide and neither with exchanges of atoms, gave main values within 0.05 eV in 25. For a vacancy and an interstitial in SiC they differed by 0.6 and 0.7 eV (19 and 66%). In 6 cases the energy at some charge differed by over 0.1 eV, so the other charges and the levels are less sure. On 67 bindings in 14 semiconductors, r²SCAN in VASP differed by 0.024 eV (2%) on average, and at most by 0.18 eV (43%), for Cu in InP. That leaves out five in which VASP ended in another spin state, and those in which it gave no value. In 58 tests of r²SCAN, PBEsol and RPBE on small cells, these settings gave forces within 0.5% of those at 600 eV with the default cores.", "doubts": ["Some of these results are doubtful; see the notes after them."], "charge": {"at_the_core": -1, "in_the_perfect_crystal": 0}, "binding_energy_eV": {"r²SCAN": 1.21, "HSE06": 1.29, "dielectric-dependent r²SCAN hybrid": 1.18}, "agreement": "All find attraction. They span 0.11 eV, or 9% of their mean size.", "by_charge": {"+2": {"r²SCAN at the core": "leaves holes in a band", "r²SCAN in the perfect crystal": "9 Ge at 2.48–3.03 Å, 0.0 μB, and metastable, as freeing carriers to a band gains 1.54 eV"}, "+1": {"r²SCAN at the core": "not calculated", "r²SCAN in the perfect crystal": "9 Ge at 2.48–3.09 Å, 1.0 μB, and metastable, as freeing carriers to a band gains 1.35 eV"}, "0": {"r²SCAN at the core": "5 Ge at 2.37–2.68 Å, 0.0 μB", "r²SCAN in the perfect crystal": "4 Ge at 2.48–2.49 Å, 2.0 μB", "binding_eV": {"r²SCAN": 1.13, "HSE06": 1.09}}, "−1": {"r²SCAN at the core": "5 Ge at 2.37–2.69 Å, 1.0 μB", "r²SCAN in the perfect crystal": "4 Ge at 2.45 Å, 1.0 μB, and metastable, as freeing carriers to a band gains 0.19 eV"}, "−2": {"r²SCAN at the core": "leaves electrons in a band", "r²SCAN in the perfect crystal": "4 Ge at 2.42 Å, 0.0 μB, and metastable, as freeing carriers to a band gains 0.57 eV"}}, "charge_levels": {"about": "Transitions between the charges that count, in eV above the perfect crystal's valence edge, so with no shallow, hydrogen-like ones. HSE06 has only the charges that r²SCAN makes stable, or nearly so, in or near its gap, at the core or in the crystal. The core's are given only within the window in which the clean core stays neutral, as judged by the clean array's bands and by opening a bond to trap two carriers.", "r²SCAN": {"crystal's_gap": 0.34, "in_the_perfect_crystal": "none found", "window": [0.02, 0.25], "at_the_core": {"0/−1": 0.09}, "binding_eV_with_the_Fermi_level_at_the_window's_ends": [1.13, 1.29]}, "HSE06": {"crystal's_gap": 0.77, "in_the_perfect_crystal": {"0/−1": 0.74}, "window": [0.04, 0.61], "at_the_core": {"0/−1": 0.19}, "binding_eV_with_the_Fermi_level_at_the_window's_ends": [1.09, 1.52]}}, "by_place": {"about": "r²SCAN's binding at each unlike place that it relaxed, with the charge 0 there and in the perfect crystal.", "columns": ["x from the core's middle (Å)", "y", "the clean site's volume (% over the crystal's)", "nearest atoms", "binding (eV)"], "rows": [[-1.5, 0.2, 1.7, "5 Ge at 2.37–2.68 Å, with 0 μB, for 2 in the crystal", 1.13], [1.8, 0.2, 1.3, "5 Ge at 2.37–2.66 Å, with 0 μB, for 2 in the crystal", 0.74], [-0.3, -0.5, 0.8, "6 Ge at 2.53–2.81 Å", 0.72], [0.6, -1.1, -0.6, "7 Ge at 2.45–2.97 Å, with 0 μB, for 2 in the crystal", 0.55], [0.7, 3.4, 7.0, "4 Ge at 2.49–2.56 Å", 0.21], [10.1, 9.4, 0.1, "4 Ge at 2.48–2.49 Å", 0.01, "between the dislocations"], [-0.2, -3.4, -6.1, "6 Ge at 2.38–2.97 Å, with 0 μB, for 2 in the crystal", -0.24]]}, "structures_in_r²SCAN": {"about": "Of the main states. Atoms are given in Å from the guest, with z along the line, and at the core y normal to {111}. The crystal's nearest neighbours are 2.46 Å apart. A Löwdin charge depends on its basis, and suits only a comparison of the two places.", "clean_core": {"period_ang": 4.02, "in_8.03_ang_of_line": {"rings_of_3_4_5_or_7_atoms": {"5": 2, "7": 6}, "atoms_without_their_four_usual_neighbours": {}}, "shortest_and_longest_bonds_ang": {"Ge–Ge": [2.4, 2.56]}, "least_and_greatest_bond_angle_deg": [96, 134]}, "at_the_core": {"ang_from_the_core's_middle": 1.5, "side": "level with its middle", "clean_site's_Voronoi_volume_percent_over_the_crystal's": 1.7, "clean_site's_neighbours": {"Ge": 4}, "electron's_potential_energy_at_the_clean_site_over_the_far_atoms'_eV": -0.04, "nearest_atoms": "5 Ge at 2.37–2.69 Å", "ang_off_its_site": 0.56, "host_atoms_that_moved_over_0.3_bonds": 0, "Lowdin_charge_e": 0.41, "moment_added_to_the_cell_muB": 1.0, "guest's_Hirshfeld_moment_muB": 0.8, "charge_correction_eV": 0.04, "atoms": ["W 0.00 0.00 0.00", "Ge 0.04 -1.01 2.14", "Ge -0.04 2.48 0.26", "Ge 0.69 -0.83 -2.25", "Ge -2.56 -0.63 0.11", "Ge 2.57 -0.69 0.40", "Ge 0.09 -3.21 -1.79", "Ge -1.29 3.35 -1.75", "Ge 2.32 3.38 0.33", "Ge 0.09 -3.41 2.30", "Ge -0.50 0.10 -4.14", "Ge -0.79 0.12 4.13", "Ge -1.32 3.42 2.19", "Ge 1.13 -4.13 0.23", "Ge 4.08 0.13 -1.41", "Ge -3.93 0.16 -1.82"]}, "in_the_perfect_crystal": {"nearest_atoms": "4 Ge at 2.48–2.49 Å", "ang_off_its_site": 0.0, "host_atoms_that_moved_over_0.3_bonds": 0, "Lowdin_charge_e": 0.54, "moment_added_to_the_cell_muB": 2.0, "guest's_Hirshfeld_moment_muB": 1.58, "relaxation_volume_from_the_cell's_pressure_ang3": 4.4, "atoms": ["W 0.00 0.00 0.00", "Ge 1.17 -0.83 -2.03", "Ge 1.17 -0.83 2.03", "Ge -2.34 -0.83 0.00", "Ge 0.00 2.49 0.00", "Ge 0.00 0.00 -4.03", "Ge 0.00 0.00 4.03", "Ge -3.49 0.00 2.01", "Ge -1.16 3.29 2.01", "Ge 1.16 -3.29 2.01", "Ge -1.16 3.29 -2.02", "Ge 2.33 3.29 0.00", "Ge 3.49 0.00 2.02", "Ge 3.49 0.00 -2.02", "Ge -2.33 -3.29 0.00", "Ge -3.49 0.00 -2.02", "Ge 1.17 -3.30 -2.02"]}}, "notes_on_the_results": {"doubts": ["With the guest replaced by Ge again, the dislocation relaxed up to 0.39 eV below the clean cell in r²SCAN. In every method such a fall is taken off the binding of each state whose core has changed in that way, which the main one's hasn't. A state that is only about halfway there is unsure by the whole fall, and a level includes any difference between its two charges' falls.", "Our DFT code warned of gap_may_close in HSE06 and the dielectric-dependent r²SCAN hybrid."]}, "run_times": ["r²SCAN relaxation of the host alone in the dipole's cell, with a search for lower electronic states, in our DFT code (576 atoms): 386 s on 32 vCPUs (AMD EPYC).", "a search of a defect's sites and shapes, with the learned potential PET-MAD, 2 runs (576 atoms): 263 to 295 s each on 16 vCPUs (AMD EPYC, Intel Xeon).", "r²SCAN relaxation of the defect in the dipole's cell, with a search for lower electronic states, in our DFT code, 13 runs (576 atoms): 53 to 198 s each on one H100.", "relaxations with a learned potential, and not DFT, 9 runs (576 atoms): 5 to 8 s each on one shared H100.", "r²SCAN relaxation of the host after the guest has left, in the dipole's cell, with a search for lower electronic states, in our DFT code, 3 runs (576 atoms): 31 to 34 s each on one H100.", "HSE06 single point of the defect in the dipole's cell, with a search for lower electronic states, in our DFT code, 2 runs (576 atoms): 85 to 143 s each on one H100.", "HSE06 single point of the host alone in the dipole's cell, with a search for lower electronic states, in our DFT code (576 atoms): 48 s on one H200.", "r²SCAN relaxation of carriers that the clean core traps, in the dipole's cell, with a search for lower electronic states, in our DFT code, 2 runs (576 atoms): 402 to 1,248 s each on 32 vCPUs (AMD EPYC).", "dielectric-dependent r²SCAN hybrid single point of the defect in the dipole's cell, with a search for lower electronic states, in our DFT code (576 atoms): 97 s on one H100.", "dielectric-dependent r²SCAN hybrid single point of the host alone in the dipole's cell, with a search for lower electronic states, in our DFT code (576 atoms): 57 s on one H200.", "r²SCAN relaxation of the host alone in the perfect supercell, with a search for lower electronic states, in our DFT code (576 atoms): 359 s on 32 vCPUs (AMD EPYC).", "r²SCAN relaxation of the defect in the perfect supercell, with a search for lower electronic states, in our DFT code, 9 runs (576 atoms): 47 to 228 s each on one H100.", "HSE06 single point of the defect in the perfect supercell, with a search for lower electronic states, in our DFT code, 3 runs (576 atoms): 65 to 303 s each on one H100.", "HSE06 single point of the host alone in the perfect supercell, with a search for lower electronic states, in our DFT code (576 atoms): 46 s on one H200.", "dielectric-dependent r²SCAN hybrid single point of the defect in the perfect supercell, with a search for lower electronic states, in our DFT code (576 atoms): 71 s on one H100.", "dielectric-dependent r²SCAN hybrid single point of the host alone in the perfect supercell, with a search for lower electronic states, in our DFT code (576 atoms): 62 s on one H200."]}